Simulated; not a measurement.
{"material": "amorphous Zr₅₇P₁₈Pt₁₃Ni₁₂", "family": "amorphous metals", "design": {"base": "Zr", "second": "P", "second_percent": 18, "third": "Ni", "third_percent": 12, "fourth": "Pt", "fourth_percent": 13}, "nominal_atomic_percent": {"Ni": 12.0, "P": 18.0, "Pt": 13.0, "Zr": 57.0}, "method": "One cell of this glass, which learned potentials quenched from the melt and DFT then relaxed. One cell's values scatter about the glass's. So fast a quench leaves more disorder than a real glass has, and the composition may really crystallise or unmix. VASP then calculated the cells in r²SCAN at one k-point, without spin. A cell counts as relaxed if no force is over 0.15 eV/Å. For the moduli, our DFT code relaxed the atoms of this cell further, to a tolerance of 0.01 eV/Å, in r²SCAN at one k-point, at VASP's volume and with spin treated as in VASP. No atom moved by more than 0.03 Å. Our DFT code then relaxed the atoms again under each of six strains, at ±1%. A cell gives no moduli if an atom then moves by over 0.15 Å. One k-point is coarse for a metal, so a finer mesh could move the moduli either way. The moduli are Voigt's averages, an upper bound. Neighbours are counted within the mean of their solid-angle shells (but within 0.4 Å of the sum of their covalent radii for a pair of B or P with B, Si, P or Ge), and their means are over the atoms. The mean bond length averages each kind of bond's median. The formation energy is from the elements' crystals and molecules, whose runs had their own cutoff and k-meshes, with no correction.", "check_against_measurements": {"summary": "Against measurements on amorphous metals, this method's mean error, and its root-mean-square error in a change, were: density 3% high and 9% (31 cases); Young's modulus 9% low and 17% (58 cases, and 2 with no value). Over amorphous materials of all sorts, they were 1% high and 2% for 50 bond lengths, and 1% high and 13% for 53 coordination numbers. No formation energy or thermal conductivity was compared. Magnetisations were compared almost only for alloys rich in Fe, Co and Ni. The spins start parallel, so a dilute alloy can keep a moment here and really be no ferromagnet, as Co₄₅Y₅₅ did, with 0.12 T. Moduli for which DFT relaxed the atoms under strain, as here, weren't compared with measurements. In those that were, a learned potential proposed how the atoms shift, which relaxes them less fully, and so gives stiffer values. So this record's method is probably further below measured moduli, on average, than that comparison shows.", "properties": {"density": {"bar": "missed, with an error in a change of 9%, against a bar of 5.5% and 80% for predicting no change", "least_change_taken_as_resolved": "10%"}, "Young's modulus": {"bar": "unchecked", "least_change_taken_as_resolved": "22%"}}}, "atoms_in_the_cell": {"Ni": 12, "P": 18, "Pt": 13, "Zr": 57}, "density_g_per_cm3": 7.977, "youngs_modulus_gpa": 97.953, "mean_coordination": 11.56, "mean_bond_length_angstrom": 2.984, "formation_energy_ev_per_atom": -0.849, "bulk_modulus_gpa": 132.957, "shear_modulus_gpa": 35.562, "failures": [], "structure_from_the_learned_potential": {"cubic_cell_side_angstrom": 12.328, "positions_angstrom": {"Ni": [[9.0, 3.018, 9.847], [12.32, 10.316, 6.67], [1.451, 4.699, 11.485], [9.486, 6.39, 7.211], [6.594, 3.281, 10.438], [10.567, 2.098, 1.504], [3.687, 4.373, 3.957], [6.125, 3.03, 0.739], [10.013, 5.235, 9.429], [7.823, 11.217, 6.439], [5.314, 0.925, 3.971], [7.209, 7.225, 11.937]], "P": [[12.217, 5.756, 0.442], [5.001, 9.758, 1.967], [3.266, 8.362, 10.928], [4.915, 5.089, 2.029], [2.617, 12.004, 10.389], [4.172, 9.506, 4.91], [7.116, 7.227, 4.772], [1.714, 0.929, 4.182], [0.421, 11.84, 8.251], [8.94, 9.215, 2.323], [3.232, 0.563, 0.774], [10.895, 3.655, 4.935], [5.091, 1.226, 7.786], [1.479, 10.518, 1.133], [1.341, 3.028, 6.652], [10.916, 0.787, 12.04], [1.078, 6.507, 8.08], [2.856, 3.457, 10.083]], "Pt": [[12.22, 7.244, 2.438], [7.678, 0.003, 4.008], [5.567, 4.438, 5.886], [5.977, 5.967, 9.919], [11.133, 8.96, 10.577], [4.53, 9.357, 7.541], [8.488, 3.725, 1.751], [0.224, 11.252, 4.137], [7.504, 10.256, 8.891], [1.77, 6.305, 4.359], [0.61, 3.395, 1.387], [6.627, 11.778, 11.299], [9.49, 0.756, 6.5]], "Zr": [[7.458, 6.316, 2.212], [1.054, 3.499, 4.076], [10.004, 3.27, 7.382], [7.07, 2.101, 6.115], [1.314, 1.91, 11.486], [0.246, 11.235, 11.195], [8.438, 4.894, 5.079], [8.087, 4.943, 11.593], [3.765, 10.529, 12.173], [4.529, 4.487, 11.805], [7.584, 0.944, 8.925], [9.212, 11.886, 1.667], [6.796, 9.662, 3.827], [5.447, 11.562, 6.07], [4.672, 1.517, 11.094], [3.694, 2.029, 5.54], [4.646, 7.442, 0.667], [9.918, 10.741, 4.755], [8.25, 1.736, 12.016], [9.434, 1.962, 3.792], [6.296, 3.217, 3.371], [2.301, 5.614, 1.76], [7.137, 9.525, 0.46], [4.643, 6.778, 4.072], [4.815, 11.409, 9.195], [10.035, 7.465, 0.448], [5.601, 6.816, 7.174], [2.451, 8.04, 6.43], [10.953, 3.656, 11.593], [11.877, 5.676, 6.086], [2.87, 5.046, 6.513], [2.51, 8.765, 2.852], [9.71, 7.562, 4.169], [8.191, 8.665, 6.751], [3.061, 6.195, 9.661], [4.898, 3.702, 8.476], [7.714, 4.763, 8.282], [0.508, 3.91, 8.924], [2.308, 11.161, 6.097], [6.01, 0.283, 1.583], [11.32, 8.207, 7.718], [0.393, 0.621, 1.878], [11.473, 9.795, 2.001], [3.465, 11.653, 3.137], [3.467, 2.595, 2.131], [0.025, 8.583, 4.767], [11.967, 6.452, 10.26], [12.147, 1.029, 6.116], [9.32, 11.048, 10.946], [8.772, 7.719, 9.733], [10.744, 4.867, 2.595], [10.149, 10.959, 8.094], [1.18, 8.13, 12.31], [5.613, 8.595, 9.975], [1.878, 9.683, 9.082], [2.41, 1.338, 8.439], [11.02, 1.217, 9.449]]}}, "structure_relaxed_by_dft": {"cubic_cell_side_angstrom": 12.327, "positions_angstrom": {"Ni": [[9.065, 2.963, 9.753], [0.361, 10.288, 6.809], [1.557, 4.751, 11.614], [9.417, 6.376, 7.245], [6.664, 3.202, 10.448], [10.572, 2.067, 1.455], [3.548, 4.344, 4.001], [6.05, 2.829, 0.715], [10.153, 5.109, 9.283], [8.012, 11.23, 6.356], [5.269, 0.836, 4.022], [7.184, 7.199, 11.948]], "P": [[12.189, 5.773, 0.394], [4.958, 9.869, 1.907], [3.309, 8.325, 11.002], [4.842, 5.145, 2.149], [2.597, 12.094, 10.338], [4.243, 9.529, 4.898], [7.131, 7.374, 4.688], [1.669, 1.061, 4.119], [0.376, 11.767, 8.444], [8.96, 9.259, 2.282], [3.184, 0.574, 0.803], [10.609, 4.272, 4.691], [5.022, 1.17, 7.602], [1.481, 10.516, 1.18], [0.925, 3.123, 6.696], [10.893, 0.744, 12.015], [1.21, 6.542, 8.168], [2.91, 3.438, 10.275]], "Pt": [[12.24, 7.146, 2.458], [7.727, 0.116, 3.976], [5.435, 4.403, 5.897], [6.097, 5.914, 9.903], [11.177, 8.957, 10.537], [4.635, 9.268, 7.558], [8.329, 3.512, 1.649], [0.475, 11.172, 4.235], [7.446, 10.203, 8.722], [1.803, 6.367, 4.44], [0.562, 3.396, 1.432], [6.567, 11.739, 11.19], [9.587, 0.785, 6.34]], "Zr": [[7.417, 6.3, 2.165], [0.77, 3.585, 4.141], [10.266, 3.25, 7.047], [7.064, 2.173, 6.114], [1.26, 1.87, 11.542], [0.223, 11.207, 11.207], [8.173, 5.036, 5.174], [8.206, 4.964, 11.581], [3.697, 10.56, 12.122], [4.71, 4.533, 11.904], [7.564, 0.869, 8.83], [9.182, 11.9, 1.624], [6.8, 9.763, 3.719], [5.648, 11.475, 6.094], [4.628, 1.495, 11.16], [3.591, 2.098, 5.529], [4.643, 7.501, 0.768], [9.976, 10.792, 4.574], [8.214, 1.628, 11.866], [9.49, 2.095, 3.783], [6.185, 3.184, 3.35], [2.25, 5.633, 1.851], [7.095, 9.551, 0.441], [4.667, 6.718, 4.237], [4.755, 11.444, 9.132], [9.972, 7.566, 0.376], [5.719, 6.713, 7.316], [2.456, 8.112, 6.459], [10.957, 3.624, 11.608], [11.873, 5.794, 6.344], [2.793, 4.994, 6.576], [2.591, 8.753, 2.878], [9.739, 7.514, 4.036], [8.359, 8.664, 6.633], [3.137, 6.156, 9.773], [4.869, 3.591, 8.562], [7.806, 4.557, 8.298], [0.552, 3.941, 9.087], [2.608, 11.298, 6.179], [5.917, 0.248, 1.627], [11.453, 8.346, 7.849], [0.332, 0.568, 1.917], [11.537, 9.703, 2.069], [3.368, 11.649, 3.155], [3.325, 2.606, 2.167], [12.314, 8.583, 4.86], [11.968, 6.456, 10.247], [12.261, 0.74, 6.182], [9.212, 10.91, 10.851], [8.761, 7.587, 9.599], [10.458, 4.964, 2.275], [10.096, 10.952, 8.056], [1.201, 8.13, 0.006], [5.643, 8.584, 10.021], [1.988, 9.68, 9.17], [2.353, 1.492, 8.433], [10.969, 1.194, 9.429]]}}, "run_times": ["tight r²SCAN relaxation in our DFT code, 6 runs (100 atoms): 37 to 135 s each on 16 vCPUs (AMD EPYC, Intel Xeon).", "r²SCAN relaxations in our DFT code at a strain of each sign, 21 runs (100 atoms): 98 to 350 s each on 16 vCPUs (AMD EPYC, Intel Xeon)."]}